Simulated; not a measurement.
{"formula": "Sc3VO", "space_group": "P4/mmm", "property": "magnetic moments under pressure", "method": {"name": "r²SCAN, from cells of slightly less and more volume with the shape and atoms relaxed, at 0 K", "program": "dft", "known_error": "In our tests of r²SCAN on three strongly magnetic metals, the net moment's fall with pressure was within 12% of the measured one in two of them, but three times too small in YFe₂, and in 29 crystals whose d ln m/d ln V was 1 or more, another meta-GGA found no magnetic order in half, and typically differed by a factor of two in the rest."}, "notes": ["The remaining notes are on the crystal's structure and ground state.", "r²SCAN can give a metal moments that are too large, or that the real one lacks, and can choose the wrong order."], "caution": "The crystal's structure or ground state is in some doubt; see the notes after the results.", "structure": {"cell": {"a": 4.579, "c": 4.189}, "sites": [["Sc", "1a", 0, 0, 0], ["Sc", "2e", 0, 0.5, 0.5], ["V", "1c", 0.5, 0.5, 0], ["O", "1b", 0, 0, 0.5]], "relaxed_in": "r²SCAN", "starting_structure": "a calculated one from the Alexandria database"}, "values": {"log_moment_slope_with_log_volume": 0.33, "hydrostatic_bulk_modulus_GPa": 94.3}, "ground_state": {"method": "r²SCAN", "program": "dft", "energy_above_hull_meV_per_atom": 66, "magnetic_order": "antiferromagnetic"}, "notes_on_the_results": {"notes": ["With 2% less and more volume (steps of 0.02 in ln V), and the shape and atoms relaxed, in the same magnetic order, the pressure changes by +1.96 and −1.81 GPa, which is a bulk modulus of 94.3 GPa. Each 1% of volume changes a by 0.42% and c by 0.17%.", "The integral of the spin density's size, which is 0.92 μB per atom, changes by −0.70% when squeezed and by +0.62% when stretched, so d ln m/d ln V is 0.33.", "The remaining notes are on the crystal's structure and ground state.", "The crystal's relaxation began in space group Pm-3m with 5 atoms in the primitive cell, and didn't keep that symmetry.", "Against the structure on which the magnetic orders were first compared, the lowest one's relaxation strains the crystal by up to 5.3%."]}, "run_times": {"this_property": ["r²SCAN relaxation in a fixed cell, 5 runs (10 atoms, 486 k-points, spin-polarised, 1 step): 8 to 22 s each on 16 vCPUs, summing to 71 s."]}}